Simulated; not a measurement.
{"formula": "CaMg2Zn", "space_group": "Cmcm", "property": "optical response and colour of a metal", "method": {"name": "r²SCAN", "program": "dft", "known_error": "In our tests on 21 metals, its reflectance near 633 nm missed the measured one by 4 percentage points in the median, but by 19 to 28 in copper, TiN and AuAl₂, and in an earlier test by 38 in VN."}, "notes": ["The spectrum is that of independent particles, without local fields or spin–orbit coupling. The free electrons' damping isn't calculated, but taken as 0.1 eV. The transitions between bands are smeared by 0.1 eV, and their lifetimes, which would smooth peaks and dips, are left out.", "A reflectance is a flat surface's at normal incidence, and the colour is that of its mirror reflection in daylight. They and ε are means over polarisations. The film is free-standing and has that mean ε, and the sunlight is AM1.5G. The sphere is far smaller than the wavelength, and a value for a range is a mean over photon energy. The dip is the lowest clear local minimum from 390 to 750 nm, and its place is only rough.", "The lowest plasmon is taken as the first energy at which ε₁ rises through zero with an ε₂ under 2, or under 5 if that zero is sharp. The strongest peak of energy loss can lie far higher. Over 8 eV ε₁ often grazes zero, so the plasmon can be many eV wide, and another zero could have counted. Its energy hasn't been tested against measurement."], "structure": {"cell": {"a": 4.239, "b": 10.995, "c": 8.296}, "sites": [["Ca", "4c", 0, 0.0558, 0.25], ["Mg", "8f", 0, 0.3495, 0.0556], ["Zn", "4c", 0, 0.767, 0.25]], "relaxed_in": "r²SCAN", "starting_structure": "a calculated one from the Open Quantum Materials Database"}, "values": {"unscreened_plasma_energy_of_free_electrons_eV": 5.07, "least_unscreened_plasma_energy_over_polarisations_eV": 4.45, "polarisation_of_plasmon_and_onset": "along a", "lowest_plasmon_eV": 10.59, "interband_onset_eV": null, "reflectance_percent": {"450 nm": 81, "550 nm": 78, "633 nm": 73, "650 nm": 72}, "permittivity_at_633_nm": {"ε1": -18, "ε2": 21}, "dip_in_reflectance": {"wavelength_nm": 740, "reflectance_percent": 69}, "interband_ε2": {"0.5 eV": 60, "0.75 eV": 49, "1 eV": 27, "1.25 eV": 29, "1.5 eV": 25, "2 eV": 19, "3 eV": 3.5, "5 eV": 2.9}, "plasmonic_quality_−ε1/ε2_at_633_nm": 0.87, "colour_CIELAB": {"L*": 90, "a*": -2, "b*": -2, "C*": 3}, "sunlight_absorbed_by_an_opaque_piece_percent": 25, "daylight_through_a_10_nm_film_percent": 24, "width_of_hyperbolic_range_eV": 0.0, "absorption_of_a_small_sphere_in_water_um2_per_um3": {"400 to 700 nm": 14, "700 to 1350 nm": 4.3}, "mean_interband_ε2_from_800_to_2500_nm": 36}, "ground_state": {"method": "r²SCAN", "program": "dft", "energy_above_hull_meV_per_atom": 0, "magnetic_order": "none"}, "notes_on_the_results": {"notes": ["The free electrons' plasma energy is 5.07 eV (5.6 along a, 4.4 along b and 5.1 along c). The plasmon is given for light polarised along a, where the crystal conducts best. With the transitions between bands, the lowest plasmon lies at 10.59 eV, where that polarisation's ε₁ rises through zero and ε₂, with the free electrons' part, is 0.25.", "For light polarised along a, the ε₂ of the transitions between bands is already over 1 at 0.3 eV, the lowest energy that is looked at, so no onset is given. A clear window, in which it stays under 1 just above the plasmon, is looked for only where the plasmon lies under 5 eV.", "At 633 nm, depending on the polarisation, it reflects 77% along a, 69% along b and 74% along c, a contrast of 8 points.", "The absorption of a small sphere of it in water has no strong, clear peak between 0.5 and 5 eV, but rises to 161 μm² per μm³ by 5 eV. The sphere's plasmon needs ε₁ near −3.5 and a small ε₂."]}, "run_times": {"this_property": ["r²SCAN single point with independent-particle optics (8 atoms, 320 k-points, 80-point k-mesh for the optics, 109 bands, k·p interpolation between the k-points): 74 s on 4 vCPUs (AMD EPYC)."]}}